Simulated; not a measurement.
{"formula": "Sc4PdAg2Ga", "space_group": "R-3m", "property": "orbital make-up of the electronic states", "method": {"name": "r²SCAN, with Löwdin's projections of the states", "program": "our DFT code", "known_error": "In our tests on 61 crystals, our DFT code and VASP agreed within 0.05 eV on a centre and 1 point on a share nine times in ten, but another choice of orbitals often changes a share by 10 to 60% of itself, and typically moves a centre by 0.1 eV, or by 0.3 for an early metal's d and 0.7 for a metal's p."}, "notes": ["Our DFT code projects the states on free atoms' orbitals, made orthogonal by Löwdin's method, and our own script averages over energy, so counts and shares are approximate.", "A shell's centre is the mean energy of the middle 80% of its filled states, over all its element's atoms, and its marks are the means around their 10% and 90% points. Its count includes its share of the bonds, so a formally empty shell has one too.", "Energies are from the Fermi level, and states are counted down to −12 eV, or −17 for Sc 3d, Ga 4s and Ga 4p. A shell may have gaps between its marks, so its centre is a mean and needn't be a level. Weight in a distant band can pull a mark far out, and the centre too.", "Densities of states are of both spins, and are converged to about 5%, except beside narrow peaks and in dips. Those at the Fermi level are averaged over about 0.1 eV, so beside a steep edge they take in its tail.", "The rest of the states lies in shells that aren't named, such as most elements' outer s, or in no orbital, as between the atoms. Most metals' empty p shells aren't projected on, so their neighbours' counts and shares take in part of that weight.", "The d shell of Sc is wide enough to take in part of the neighbours' states, so its weight in the filled states and at the Fermi level can be too high."], "structure": {"cell": {"a": 4.763, "c": 23.342}, "sites": [["Sc", "6c", 0, 0, 0.1231], ["Sc", "6c", 0, 0, 0.3733], ["Pd", "3a", 0, 0, 0], ["Ag", "6c", 0, 0, 0.2479], ["Ga", "3b", 0, 0, 0.5]], "relaxed_in": "r²SCAN", "starting_structure": "a calculated one from the Alexandria database"}, "values": {"filled_shells": {"Sc 3d": {"electrons_per_atom": 1.8, "centre_eV": -1.96, "lower_mark_eV": -5.2, "upper_mark_eV": -0.2}, "Pd 4d": {"electrons_per_atom": 9.3, "centre_eV": -3.53, "lower_mark_eV": -4.3, "upper_mark_eV": -2.8}, "Ag 4d": {"electrons_per_atom": 9.7, "centre_eV": -5.53, "lower_mark_eV": -5.7, "upper_mark_eV": -4.8}, "Ga 4s": {"electrons_per_atom": 1.3, "centre_eV": -6.51, "lower_mark_eV": -7.8, "upper_mark_eV": -3.2}, "Ga 4p": {"electrons_per_atom": 2.9, "centre_eV": -2.23, "lower_mark_eV": -5.1, "upper_mark_eV": -0.7}}, "states_at_the_fermi_level_per_eV_per_atom": 0.74, "mean_states_per_eV_per_atom_in_ranges_from_the_fermi_level": {"−1.5 to 0 eV": 0.58, "−0.3 to 0 eV": 0.65, "0 to 0.3 eV": 0.74, "0 to 1.5 eV": 1.07}, "shares_at_the_fermi_level_percent": {"Sc 3d": 66, "Ga 4p": 7, "Ag 4d": 3, "Pd 4d": 2, "the rest": 22}, "states_at_the_fermi_level_per_eV_per_atom_of_its_element": {"Sc 3d": 0.97, "Pd 4d": 0.15, "Ag 4d": 0.085, "Ga 4s": 0.017, "Ga 4p": 0.39}}, "ground_state": {"method": "r²SCAN", "program": "our DFT code", "energy_above_hull_meV_per_atom": 14, "magnetic_order": "none"}, "notes_on_the_results": {"notes": ["Within 1.5 eV of the Fermi level the density of states, per eV and atom and averaged over about 0.1 eV, is highest (1.52) at +1.15 eV. Within 1.5 eV of the Fermi level it is lowest (0.43) at −0.65 eV."]}, "run_times": {"this_property": ["Our DFT code, r²SCAN single point with density of states (8 atoms, 9×9×9 k-mesh, 16×16×16 k-mesh for the density of states): 27 s on 16 vCPUs (AMD EPYC)."]}}